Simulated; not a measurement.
{"formula": "Ag(O2)2F", "space_group": "C2/m", "property": "relaxed structure and formation energy", "method": {"name": "r²SCAN+rVV10", "program": "dft", "known_error": "On crystals of molecules or chains in our tests, it missed measured formation enthalpies by 0.07 eV per atom and volumes by 3% on average. Its competing phases and elements may have used any of our builds. Put on one zero, their energies agreed within 0.13 meV per atom in nine of ten, but about one magnetic run in fifty ended in another state."}, "notes": ["The hull is built from a list of measured and predicted phases of these elements, in the same method. Most of those were relaxed by a learned potential and then loosely by DFT, which in a few left the potential's cell as it was.", "In our tests the cohesive energies of 22 transition metals missed by 0.4 eV per atom on average, and a compound carries its elements' errors in proportion.", "The formation energy is relative to fcc Ag, O₂ molecules and F₂ molecules.", "Our list of phases has no other structure of this formula, so none was compared.", "Where the moments lie on non-metals, the gap in r²SCAN+rVV10 can be far narrower than a hybrid functional's.", "r²SCAN+rVV10 can choose the wrong magnetic order, or give one to a crystal that really has none."], "values": {"formation_energy_eV_per_atom": -0.368, "energy_above_hull_meV_per_atom": 67, "cohesive_energy_eV_per_atom": 2.94, "band_gap_eV": 1.16, "gap_is_direct": true, "least_direct_gap_eV": 1.16, "density_g_per_cm3": 3.82, "volume_Å3_per_atom": 13.82, "magnetic_order": "antiferromagnetic", "kind_of_order_is_decided_in_this_method": true, "net_moment_μB_per_formula_unit": 0.0, "dimensions_of_bonding": 1, "is_polar": false, "nearest_neighbours_Å": {"O–O": 1.21, "Ag–F": 2.06}, "neighbours": {"Ag": "2 F at 2.06 Å (180° apart) and 4 O at 2.80 Å [4 more O at 3.16 Å]", "O": "1 O at 1.21 Å and 1 Ag at 2.80 Å (O–O–Ag 118°)", "F": "2 Ag at 2.06 Å (180° apart)"}, "lowest_mixture_of_other_formulas": [{"formula": "O2", "space_group": "C2/m", "share_of_atoms": 0.667, "formation_energy_eV_per_atom": -0.068, "structure_is_from": "the Materials Project"}, {"formula": "AgF", "space_group": "P6_3/mmc", "share_of_atoms": 0.333, "formation_energy_eV_per_atom": -1.169, "structure_is_from": "our own calculations"}], "energy_above_that_mixture_meV_per_atom": 67}, "structure": {"cell": {"a": 4.911, "b": 8.453, "c": 4.125, "beta": 104.34}, "sites": [["Ag", "2a", 0, 0, 0], ["O", "8j", 0.027, 0.3312, 0.6513], ["F", "2c", 0, 0, 0.5]], "relaxed_in": "r²SCAN+rVV10", "before_relaxation": {"source": "a calculated one from the Alexandria database", "space_group": "P-1", "cell": {"a": 4.218, "b": 4.749, "c": 5.143, "alpha": 108.08, "beta": 98.47, "gamma": 100.11}, "sites": [["Ag", "1a", 0, 0, 0], ["O", "2i", 0.0514, 0.6666, 0.3658], ["O", "2i", 0.1977, 0.4555, 0.3514], ["F", "1d", 0.5, 0, 0]]}}, "notes_on_the_results": {"notes": ["DFT reaches this structure both by itself and after a learned potential has taken the relaxation's first steps. No distortion of lower symmetry was looked for, except any that an order of spins or orbitals brings, so the crystal may be unstable against one.", "The crystal's relaxation began in space group P-1 with 6 atoms in the primitive cell, and ended within 0.03 Å of the higher symmetry of space group C2/m.", "Through its 4 O and 2 F, Ag shares corners with 2 Ag (Ag–F–Ag 180°).", "The strongest bonds, judged by their lengths, form chains and separate O₂ groups, and the shortest contact between those is Ag–O at 2.80 Å.", "The AgF in the mixture lies 30 meV per atom below a measured form, which is in space group Fm-3m (COD 9008598).", "The band gap is direct, at a point near k = (0.66, 0, −0.5). Here k is in the reciprocal axes of the conventional cell."]}, "run_times": {"relaxation_and_ground_state": ["The learned potential PET-MAD, first guess at the structure, which DFT may not use (6 atoms): 14 s on 4 vCPUs (AMD EPYC).", "r²SCAN+rVV10 single point, 4 runs (6 atoms): from 8 s (252 k-points, light settings) to 13 s (120 k-points, spin-polarised) on 4 vCPUs (AMD EPYC), summing to 42 s.", "r²SCAN+rVV10 single point, 35 runs (spin-polarised): from 5 s (6 atoms, 252 k-points, light settings) to 13 s (6 atoms, 210 k-points, light settings) on 16 vCPUs (AMD EPYC), summing to 4.5 min.", "r²SCAN+rVV10 relaxation, 20 runs (spin-polarised): from 7 s (6 atoms, 210 k-points, 2 steps) to 67 s (6 atoms, 252 k-points, 22 steps) on 16 vCPUs (AMD EPYC), summing to 8.2 min.", "r²SCAN+rVV10 single point with band energies, 3 runs (6 atoms, 512 k-points, spin-polarised): from 17 s (bands at 17 k-points) to 20 s (bands at 395 k-points) on 16 vCPUs (AMD EPYC), summing to 55 s.", "Together these used 3.7 vCPU-hours."]}}